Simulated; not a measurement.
{"formula": "Ba2Ir2Ga2B", "space_group": "C2/m", "property": "orbital make-up of the electronic states", "method": {"name": "r²SCAN, with Löwdin's projections of the states", "program": "our DFT code", "known_error": "In our tests on 61 crystals, our DFT code and VASP agreed within 0.05 eV on a centre and 1 point on a share nine times in ten, but another choice of orbitals often changes a share by 10 to 60% of itself, and typically moves a centre by 0.1 eV, or by 0.3 for an early metal's d and 0.7 for a metal's p."}, "notes": ["Our DFT code projects the states on free atoms' orbitals, made orthogonal by Löwdin's method, and our own script averages over energy, so counts and shares are approximate.", "A shell's centre is the mean energy of the middle 80% of its filled states, over all its element's atoms, and its marks are the means around their 10% and 90% points. Its count includes its share of the bonds, so a formally empty shell has one too.", "Energies are from the Fermi level, and states are counted down to −12 eV, or −17 for Ba 5p, Ga 4s, Ga 4p and B 2p. A shell may have gaps between its marks, so its centre is a mean and needn't be a level. Weight in a distant band can pull a mark far out, and the centre too.", "Densities of states are of both spins, and are converged to about 5%, except beside narrow peaks and in dips. Those at the Fermi level are averaged over about 0.1 eV, so beside a steep edge they take in its tail.", "The rest of the states lies in shells that aren't named, such as most elements' outer s, or in no orbital, as between the atoms. Most metals' empty p shells aren't projected on, so their neighbours' counts and shares take in part of that weight.", "The empty d shell of Ba is projected on for the shares, and not for the counts.", "The d shell of Ba is wide enough to take in part of the neighbours' states, so its weight at the Fermi level can be too high.", "These states are calculated without spin–orbit coupling, which would split Ba 5p and Ir 5d."], "values": {"filled_shells": {"Ba 5p": {"electrons_per_atom": 5.9, "centre_eV": -13.52, "lower_mark_eV": -13.8, "upper_mark_eV": -12.9}, "Ir 5d": {"electrons_per_atom": 8.1, "centre_eV": -2.77, "lower_mark_eV": -4.9, "upper_mark_eV": -1.3}, "Ga 4s": {"electrons_per_atom": 1.5, "centre_eV": -6.08, "lower_mark_eV": -7.9, "upper_mark_eV": -1.7}, "Ga 4p": {"electrons_per_atom": 2.5, "centre_eV": -2.16, "lower_mark_eV": -6.3, "upper_mark_eV": -0.3}, "B 2p": {"electrons_per_atom": 2.4, "centre_eV": -3.2, "lower_mark_eV": -5.8, "upper_mark_eV": -0.7}}, "states_at_the_fermi_level_per_eV_per_atom": 0.53, "mean_states_per_eV_per_atom_in_ranges_from_the_fermi_level": {"−1.5 to 0 eV": 0.51, "−0.3 to 0 eV": 0.5, "0 to 0.3 eV": 0.39, "0 to 1.5 eV": 0.4}, "shares_at_the_fermi_level_percent": {"Ga 4p": 32, "Ba 5d": 29, "Ir 5d": 18, "B 2p": 9, "Ga 4s": 3, "the rest": 9}, "states_at_the_fermi_level_per_eV_per_atom_of_its_element": {"Ba 5d": 0.54, "Ir 5d": 0.34, "Ga 4s": 0.052, "Ga 4p": 0.6, "B 2p": 0.32}}, "structure": {"cell": {"a": 11.987, "b": 4.466, "c": 8.032, "beta": 128.92}, "sites": [["Ba", "4i", 0.4357, 0, 0.6821], ["Ir", "4i", 0.1894, 0, 0.0793], ["Ga", "4i", 0.2033, 0, 0.7803], ["B", "2a", 0, 0, 0]], "relaxed_in": "r²SCAN", "starting_structure": "a calculated one from the Alexandria database"}, "ground_state": {"method": "r²SCAN", "program": "our DFT code", "energy_above_hull_meV_per_atom": 0, "magnetic_order": "none"}, "notes_on_the_results": {"notes": ["Within 1.5 eV of the Fermi level the density of states, per eV and atom and averaged over about 0.1 eV, is highest (0.71) at −0.50 eV. It stays above half of that from −0.97 to +0.18 eV. Within 1.5 eV of the Fermi level it is lowest (0.30) at +0.55 eV."]}, "run_times": {"this_property": ["Our DFT code, r²SCAN single point with density of states, 2 runs (7 atoms, 9×9×9 k-mesh, 17×17×17 k-mesh for the density of states): 62 to 66 s each on 16 vCPUs (AMD EPYC).", "Of these, the runs added for the analysis of the shells (methods run: r²SCAN) used 17 vCPU-minutes.", "Of these, the runs added for the analysis of the Fermi level (methods run: r²SCAN) used 18 vCPU-minutes.", "A calculation may also rest on runs that weren't added for it."]}}